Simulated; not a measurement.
{"material": "amorphous Y₀.₇Ge₀.₃O₁.₆₅ on GaN", "family": "amorphous insulators on GaN and silicon carbide", "design": {"channel": "GaN", "host": "Y", "guest": "Ge", "share": 0.3, "nitrogen": 0}, "what": "one periodic stack of amorphous Y₀.₇Ge₀.₃O₁.₆₅ and GaN(0001), with two interfaces", "formula": "Ga120Y28Ge12H18N120O75", "method": "Quenched from the melt with the learned potential PET-MAD, and partly relaxed in r²SCAN with the channel's inner planes held. The barriers use this stack's line-up, HSE06 edges for the channel, and dielectric-dependent PBE0 edges for the vibrating glass. The channel is two mirrored halves, whose backs are capped with hydrogen and face each other across a gap.", "check_against_measurements": {"summary": "Barriers for holes were compared with 18 photoemission values from three groups, mostly of simple oxides on GaN. A change of insulator within one group's values was 0.63 eV off, against 1.03 eV for predicting no change, but among the metal oxides alone it was hardly better than predicting no change. Barriers for electrons failed the same check (1.6 eV off, no better than no change), and oxynitrides, the interface's own dipole and the other properties are unchecked.", "properties": {"barrier for holes": {"bar": "missed, with an error in a change of 0.63 eV, where 0.5 was allowed and predicting no change gives 1.03", "least_change_taken_as_resolved": "0.65 eV"}}, "failed": {"barrier for electrons": "an error in a change of 1.63 eV, against a bar of 0.50 and 1.60 for predicting no change"}}, "known_limit": "Against 12 measured cases on GaN and SiC, ten of this method's conduction edges were within about 0.8 eV, as often high as low. MgO's was about 3 eV too low, and that of an oxide of Al and Ti 1.5 eV too high. So a change in the barrier for electrons between insulators was no better than predicting none.", "caveats": ["By our own rule, a cell is partly crystallised if its cations' strongest Bragg peak is over half a perfect crystal's. Glassy ones have 0.15 to 0.4 of it, and some lie between.", "The hybrid's gaps of these glasses can miss those of real films by about 2 eV either way. Silica's is 9.9 eV against a measured 8.9 (Afanas'ev and Stesmans, 2000), and MgO's barriers on GaN are 2.3 eV for holes and 0.1 for electrons, against a measured 1.2 and 2.8 (Supardan and colleagues, 2019)."], "quench_ps": 13.8, "partly_crystallised": false, "strongest_bragg_peak_of_the_cations": 0.181, "barriers_ev": {"electrons": 1.322, "holes": 1.413}, "r2scan_gap_at_one_k_point_ev": 2.277, "largest_force_left_ev_angstrom": 0.23, "structure_from_learned_potential": {"lattice_angstrom": [[9.567, 5.524, 0.0], [-9.567, 5.524, 0.0], [0.0, 0.0, 46.366]], "sites_fractional": [["Ga", 0.0029, 0.5026, 0.6081], ["Ga", 0.1689, 0.8324, 0.6056], ["Ga", 0.0, 0.0003, 0.6061], ["Ga", 0.1686, 0.3338, 0.6022], ["Ga", 0.3304, 0.663, 0.6057], ["Ga", 0.3366, 0.1659, 0.6043], ["Ga", 0.5015, 0.5008, 0.6013], ["Ga", 0.6667, 0.8353, 0.6049], ["Ga", 0.499, 0.9975, 0.6038], ["Ga", 0.6716, 0.3348, 0.606], ["Ga", 0.8372, 0.6684, 0.6057], ["Ga", 0.8355, 0.167, 0.606], ["N", 0.1639, 0.666, 0.5914], ["N", 0.3314, 0.9992, 0.5909], ["N", 0.1679, 0.1643, 0.5914], ["N", 0.3341, 0.5, 0.5897], ["N", 0.4985, 0.8303, 0.5909], ["N", 0.5034, 0.3323, 0.5908], ["N", 0.6714, 0.6685, 0.5916], ["N", 0.8357, 0.001, 0.5914], ["N", 0.6687, 0.1663, 0.5917], ["N", 0.8367, 0.5027, 0.5923], ["N", 0.0017, 0.8341, 0.592], ["N", 0.0014, 0.3358, 0.5919], ["Ga", 0.1658, 0.6662, 0.5496], ["Ga", 0.3326, 0.9995, 0.5489], ["Ga", 0.1666, 0.1656, 0.5491], ["Ga", 0.3331, 0.5007, 0.5482], ["Ga", 0.4995, 0.8324, 0.5492], ["Ga", 0.5008, 0.3325, 0.5488], ["Ga", 0.6684, 0.6677, 0.549], ["Ga", 0.8339, 0.0005, 0.5494], ["Ga", 0.6673, 0.1668, 0.5495], ["Ga", 0.8344, 0.5006, 0.5498], ["Ga", 0.0005, 0.8335, 0.5496], ["Ga", 0.9995, 0.3342, 0.5495], ["N", 0.0, 0.5, 0.5353], ["N", 0.1667, 0.8333, 0.5353], ["N", 0.0, 0.0, 0.5353], ["N", 0.1667, 0.3333, 0.5353], ["N", 0.3333, 0.6667, 0.5353], ["N", 0.3333, 0.1667, 0.5353], ["N", 0.5, 0.5, 0.5353], ["N", 0.6667, 0.8333, 0.5353], ["N", 0.5, 0.0, 0.5353], ["N", 0.6667, 0.3333, 0.5353], ["N", 0.8333, 0.6667, 0.5353], ["N", 0.8333, 0.1667, 0.5353], ["Ga", 0.0, 0.5, 0.4931], ["Ga", 0.1667, 0.8333, 0.4931], ["Ga", 0.0, 0.0, 0.4931], ["Ga", 0.1667, 0.3333, 0.4931], ["Ga", 0.3333, 0.6667, 0.4931], ["Ga", 0.3333, 0.1667, 0.4931], ["Ga", 0.5, 0.5, 0.4931], ["Ga", 0.6667, 0.8333, 0.4931], ["Ga", 0.5, 0.0, 0.4931], ["Ga", 0.6667, 0.3333, 0.4931], ["Ga", 0.8333, 0.6667, 0.4931], ["Ga", 0.8333, 0.1667, 0.4931], ["N", 0.1667, 0.6667, 0.4793], ["N", 0.3333, 1.0, 0.4793], ["N", 0.1667, 0.1667, 0.4793], ["N", 0.3333, 0.5, 0.4793], ["N", 0.5, 0.8333, 0.4793], ["N", 0.5, 0.3333, 0.4793], ["N", 0.6667, 0.6667, 0.4793], ["N", 0.8333, 1.0, 0.4793], ["N", 0.6667, 0.1667, 0.4793], ["N", 0.8333, 0.5, 0.4793], ["N", 0.0, 0.8333, 0.4793], ["N", 1.0, 0.3333, 0.4793], ["Ga", 0.1667, 0.6667, 0.4371], ["Ga", 0.3333, 1.0, 0.4371], ["Ga", 0.1667, 0.1667, 0.4371], ["Ga", 0.3333, 0.5, 0.4371], ["Ga", 0.5, 0.8333, 0.4371], ["Ga", 0.5, 0.3333, 0.4371], ["Ga", 0.6667, 0.6667, 0.4371], ["Ga", 0.8333, 1.0, 0.4371], ["Ga", 0.6667, 0.1667, 0.4371], ["Ga", 0.8333, 0.5, 0.4371], ["Ga", 0.0, 0.8333, 0.4371], ["Ga", 1.0, 0.3333, 0.4371], ["N", 0.0, 0.5, 0.4233], ["N", 0.1667, 0.8333, 0.4233], ["N", 0.0, 0.0, 0.4233], ["N", 0.1667, 0.3333, 0.4233], ["N", 0.3333, 0.6667, 0.4233], ["N", 0.3333, 0.1667, 0.4233], ["N", 0.5, 0.5, 0.4233], ["N", 0.6667, 0.8333, 0.4233], ["N", 0.5, 0.0, 0.4233], ["N", 0.6667, 0.3333, 0.4233], ["N", 0.8333, 0.6667, 0.4233], ["N", 0.8333, 0.1667, 0.4233], ["Ga", 0.0, 0.5, 0.3811], ["Ga", 0.1667, 0.8333, 0.3811], ["Ga", 0.0, 0.0, 0.3811], ["Ga", 0.1667, 0.3333, 0.3811], ["Ga", 0.3333, 0.6667, 0.3811], ["Ga", 0.3333, 0.1667, 0.3811], ["Ga", 0.5, 0.5, 0.3811], ["Ga", 0.6667, 0.8333, 0.3811], ["Ga", 0.5, 0.0, 0.3811], ["Ga", 0.6667, 0.3333, 0.3811], ["Ga", 0.8333, 0.6667, 0.3811], ["Ga", 0.8333, 0.1667, 0.3811], ["N", 0.1667, 0.6667, 0.3673], ["N", 0.3333, 1.0, 0.3673], ["N", 0.1667, 0.1667, 0.3673], ["N", 0.3333, 0.5, 0.3673], ["N", 0.5, 0.8333, 0.3673], ["N", 0.5, 0.3333, 0.3673], ["N", 0.6667, 0.6667, 0.3673], ["N", 0.8333, 1.0, 0.3673], ["N", 0.6667, 0.1667, 0.3673], ["N", 0.8333, 0.5, 0.3673], ["N", 0.0, 0.8333, 0.3673], ["N", 1.0, 0.3333, 0.3673], ["H", 0.3333, 1.0, 0.3453], ["H", 0.1667, 0.1667, 0.3453], ["H", 0.3333, 0.5, 0.3453], ["H", 0.5, 0.8333, 0.3453], ["H", 0.6667, 0.6667, 0.3453], ["H", 0.6667, 0.1667, 0.3453], ["H", 0.8333, 0.5, 0.3453], ["H", 0.0, 0.8333, 0.3453], ["H", 1.0, 0.3333, 0.3453], ["Ga", 0.0059, 0.5011, 0.9997], ["Ga", 0.1696, 0.8286, 0.0011], ["Ga", 0.0148, 0.0013, 0.0018], ["Ga", 0.1686, 0.3298, 0.9974], ["Ga", 0.3342, 0.663, 0.0001], ["Ga", 0.341, 0.1669, 0.9979], ["Ga", 0.5026, 0.5004, 0.9972], ["Ga", 0.6783, 0.8363, 0.0025], ["Ga", 0.503, 0.9953, 0.996], ["Ga", 0.6719, 0.3295, 0.9972], ["Ga", 0.8347, 0.6642, 0.0078], ["Ga", 0.8351, 0.1633, 0.0003], ["N", 0.17, 0.6636, 0.0145], ["N", 0.3368, 0.9973, 0.0127], ["N", 0.1777, 0.1707, 0.014], ["N", 0.3354, 0.4973, 0.0125], ["N", 0.5036, 0.8291, 0.0132], ["N", 0.5078, 0.3354, 0.0121], ["N", 0.6674, 0.6628, 0.0148], ["N", 0.8459, 0.0032, 0.015], ["N", 0.6665, 0.1627, 0.0128], ["N", 0.837, 0.4971, 0.0133], ["N", 0.0035, 0.829, 0.0153], ["N", 0.0026, 0.3335, 0.013], ["Ga", 0.1673, 0.666, 0.0563], ["Ga", 0.3351, 0.0008, 0.055], ["Ga", 0.1694, 0.1687, 0.0557], ["Ga", 0.3334, 0.4991, 0.055], ["Ga", 0.4996, 0.8334, 0.0554], ["Ga", 0.501, 0.3336, 0.0546], ["Ga", 0.6643, 0.6654, 0.057], ["Ga", 0.8353, 0.0013, 0.0565], ["Ga", 0.6658, 0.1655, 0.055], ["Ga", 0.8333, 0.4969, 0.0564], ["Ga", 0.0019, 0.8345, 0.0574], ["Ga", 0.001, 0.3331, 0.0553], ["N", 0.0, 0.5, 0.0698], ["N", 0.1667, 0.8333, 0.0698], ["N", 0.0, 0.0, 0.0698], ["N", 0.1667, 0.3333, 0.0698], ["N", 0.3333, 0.6667, 0.0698], ["N", 0.3333, 0.1667, 0.0698], ["N", 0.5, 0.5, 0.0698], ["N", 0.6667, 0.8333, 0.0698], ["N", 0.5, 0.0, 0.0698], ["N", 0.6667, 0.3333, 0.0698], ["N", 0.8333, 0.6667, 0.0698], ["N", 0.8333, 0.1667, 0.0698], ["Ga", 0.0, 0.5, 0.112], ["Ga", 0.1667, 0.8333, 0.112], ["Ga", 0.0, 0.0, 0.112], ["Ga", 0.1667, 0.3333, 0.112], ["Ga", 0.3333, 0.6667, 0.112], ["Ga", 0.3333, 0.1667, 0.112], ["Ga", 0.5, 0.5, 0.112], ["Ga", 0.6667, 0.8333, 0.112], ["Ga", 0.5, 0.0, 0.112], ["Ga", 0.6667, 0.3333, 0.112], ["Ga", 0.8333, 0.6667, 0.112], ["Ga", 0.8333, 0.1667, 0.112], ["N", 0.1667, 0.6667, 0.1258], ["N", 0.3333, 1.0, 0.1258], ["N", 0.1667, 0.1667, 0.1258], ["N", 0.3333, 0.5, 0.1258], ["N", 0.5, 0.8333, 0.1258], ["N", 0.5, 0.3333, 0.1258], ["N", 0.6667, 0.6667, 0.1258], ["N", 0.8333, 1.0, 0.1258], ["N", 0.6667, 0.1667, 0.1258], ["N", 0.8333, 0.5, 0.1258], ["N", 0.0, 0.8333, 0.1258], ["N", 1.0, 0.3333, 0.1258], ["Ga", 0.1667, 0.6667, 0.168], ["Ga", 0.3333, 1.0, 0.168], ["Ga", 0.1667, 0.1667, 0.168], ["Ga", 0.3333, 0.5, 0.168], ["Ga", 0.5, 0.8333, 0.168], ["Ga", 0.5, 0.3333, 0.168], ["Ga", 0.6667, 0.6667, 0.168], ["Ga", 0.8333, 1.0, 0.168], ["Ga", 0.6667, 0.1667, 0.168], ["Ga", 0.8333, 0.5, 0.168], ["Ga", 0.0, 0.8333, 0.168], ["Ga", 1.0, 0.3333, 0.168], ["N", 0.0, 0.5, 0.1818], ["N", 0.1667, 0.8333, 0.1818], ["N", 0.0, 0.0, 0.1818], ["N", 0.1667, 0.3333, 0.1818], ["N", 0.3333, 0.6667, 0.1818], ["N", 0.3333, 0.1667, 0.1818], ["N", 0.5, 0.5, 0.1818], ["N", 0.6667, 0.8333, 0.1818], ["N", 0.5, 0.0, 0.1818], ["N", 0.6667, 0.3333, 0.1818], ["N", 0.8333, 0.6667, 0.1818], ["N", 0.8333, 0.1667, 0.1818], ["Ga", 0.0, 0.5, 0.2241], ["Ga", 0.1667, 0.8333, 0.2241], ["Ga", 0.0, 0.0, 0.2241], ["Ga", 0.1667, 0.3333, 0.2241], ["Ga", 0.3333, 0.6667, 0.2241], ["Ga", 0.3333, 0.1667, 0.2241], ["Ga", 0.5, 0.5, 0.2241], ["Ga", 0.6667, 0.8333, 0.2241], ["Ga", 0.5, 0.0, 0.2241], ["Ga", 0.6667, 0.3333, 0.2241], ["Ga", 0.8333, 0.6667, 0.2241], ["Ga", 0.8333, 0.1667, 0.2241], ["N", 0.1667, 0.6667, 0.2379], ["N", 0.3333, 1.0, 0.2379], ["N", 0.1667, 0.1667, 0.2379], ["N", 0.3333, 0.5, 0.2379], ["N", 0.5, 0.8333, 0.2379], ["N", 0.5, 0.3333, 0.2379], ["N", 0.6667, 0.6667, 0.2379], ["N", 0.8333, 1.0, 0.2379], ["N", 0.6667, 0.1667, 0.2379], ["N", 0.8333, 0.5, 0.2379], ["N", 0.0, 0.8333, 0.2379], ["N", 1.0, 0.3333, 0.2379], ["H", 0.3333, 1.0, 0.2599], ["H", 0.1667, 0.1667, 0.2599], ["H", 0.3333, 0.5, 0.2599], ["H", 0.5, 0.8333, 0.2599], ["H", 0.6667, 0.6667, 0.2599], ["H", 0.6667, 0.1667, 0.2599], ["H", 0.8333, 0.5, 0.2599], ["H", 0.0, 0.8333, 0.2599], ["H", 1.0, 0.3333, 0.2599], ["Y", 0.8559, 0.7274, 0.898], ["Y", 0.6121, 0.7921, 0.8637], ["O", 0.6829, 0.3414, 0.6453], ["O", 0.1595, 0.8346, 0.6467], ["Y", 0.8696, 0.3223, 0.9335], ["O", 0.4861, 0.4944, 0.6415], ["O", 0.9749, 0.3244, 0.7581], ["O", 0.1968, 0.0796, 0.8066], ["Y", 0.1902, 0.3423, 0.9154], ["Y", 0.5364, 0.1698, 0.6714], ["Y", 0.2035, 0.4288, 0.7643], ["O", 0.2796, 0.2697, 0.7565], ["Y", 0.836, 0.7841, 0.8097], ["Ge", 0.2744, 0.1221, 0.7716], ["Y", 0.645, 0.6646, 0.6729], ["O", 0.4044, 0.3317, 0.8228], ["O", 0.828, 0.304, 0.6998], ["O", 0.6386, 0.7967, 0.8135], ["Y", 0.7439, 0.9983, 0.6766], ["O", 0.8008, 0.8859, 0.7667], ["O", 0.3005, 0.8248, 0.7181], ["O", 0.7137, 0.8433, 0.9642], ["O", 0.7926, 0.4194, 0.7773], ["O", 0.9377, 0.7199, 0.7732], ["Ge", 0.8581, 0.2294, 0.7314], ["O", 0.4534, 0.8927, 0.8448], ["O", 0.5747, 0.2835, 0.8559], ["O", 0.8189, 0.4678, 0.8372], ["O", 0.984, 0.4834, 0.6479], ["O", 0.7428, 0.0133, 0.8568], ["O", 0.1059, 0.3051, 0.8034], ["O", 0.5659, 0.0021, 0.6942], ["Y", 0.3528, 0.7141, 0.8133], ["O", 0.8559, 0.1662, 0.6453], ["O", 0.4031, 0.5587, 0.7917], ["O", 0.4631, 0.6879, 0.6883], ["O", 0.4663, 0.1759, 0.7141], ["O", 0.1344, 0.5175, 0.9106], ["O", 0.2158, 0.7859, 0.9119], ["Y", 0.5797, 0.7126, 0.763], ["O", 0.7133, 0.1014, 0.75], ["Y", 0.2126, 0.9858, 0.9333], ["Ge", 0.3342, 0.5359, 0.7031], ["Ge", 0.3397, 0.8431, 0.8793], ["O", 0.9306, 0.14, 0.7098], ["O", 0.3433, 0.2752, 0.9042], ["O", 0.3369, 0.3764, 0.6918], ["Y", 0.7227, 0.0122, 0.7969], ["O", 0.3674, 0.1667, 0.9586], ["O", 0.0382, 0.416, 0.8529], ["Y", 0.9343, 0.0335, 0.8722], ["Y", 0.939, 0.9562, 0.7299], ["O", 0.7368, 0.8429, 0.9068], ["O", 0.4944, 0.8558, 0.7744], ["Y", 0.4876, 0.0103, 0.7387], ["O", 0.909, 0.5766, 0.7241], ["O", 0.1597, 0.4782, 0.7078], ["O", 0.1542, 0.9815, 0.7502], ["O", 0.357, 0.1954, 0.6459], ["Y", 0.6172, 0.3324, 0.8086], ["Y", 0.5297, 0.3592, 0.9345], ["Ge", 0.8174, 0.5606, 0.7566], ["Y", 0.9548, 0.4058, 0.8087], ["O", 0.835, 0.7958, 0.8569], ["O", 0.8357, 0.1546, 0.9609], ["O", 0.3138, 0.6556, 0.9583], ["O", 0.447, 0.1543, 0.7743], ["O", 0.0024, 0.9851, 0.6465], ["O", 0.294, 0.6441, 0.6434], ["O", 0.654, 0.5488, 0.7522], ["Y", 0.3488, 0.1955, 0.8631], ["O", 0.7122, 0.1898, 0.8164], ["O", 0.8571, 0.6876, 0.6492], ["O", 0.4269, 0.5908, 0.8483], ["O", 0.1845, 0.3233, 0.6429], ["O", 0.4059, 0.5396, 0.7368], ["O", 0.7016, 0.3443, 0.9575], ["Y", 0.6195, 0.1075, 0.8606], ["O", 0.6476, 0.5601, 0.8121], ["O", 0.2089, 0.7005, 0.8577], ["O", 0.1577, 0.5809, 0.7894], ["O", 0.0523, 0.9906, 0.9637], ["Ge", 0.1706, 0.6618, 0.9419], ["O", 0.5136, 0.5138, 0.9578], ["Y", 0.0219, 0.3362, 0.6708], ["O", 0.1538, 0.7983, 0.9616], ["Ge", 0.4743, 0.512, 0.8213], ["O", 0.7624, 0.839, 0.7025], ["O", 0.4719, 0.9925, 0.6424], ["O", 0.3661, 0.0164, 0.8823], ["Ge", 0.0186, 0.8485, 0.661], ["O", 0.9349, 0.5684, 0.8888], ["Ge", 0.3438, 0.3422, 0.6551], ["Y", 0.5319, 0.8026, 0.9399], ["O", 0.6672, 0.8333, 0.6441], ["O", 0.1436, 0.182, 0.8556], ["Ge", 0.077, 0.5496, 0.8763], ["O", 0.7531, 0.2835, 0.8924], ["O", 0.4681, 0.8149, 0.8958], ["O", 0.5035, 0.9605, 0.9579], ["O", 0.0286, 0.8498, 0.6987], ["Ge", 0.1037, 0.1633, 0.8185], ["Y", 0.3589, 0.8137, 0.672], ["Y", 0.4837, 0.3678, 0.7282], ["O", 0.0163, 0.5201, 0.9588], ["Ge", 0.7515, 0.4234, 0.8728], ["O", 0.9727, 0.1856, 0.9081], ["Y", 0.8945, 0.0088, 0.9406], ["Y", 0.107, 0.7708, 0.7363], ["O", 0.6327, 0.4761, 0.6922], ["Y", 0.8288, 0.4912, 0.6787], ["O", 0.0279, 0.9438, 0.9058], ["O", 0.9297, 0.0243, 0.8181], ["O", 0.6767, 0.4996, 0.8956], ["O", 0.1554, 0.3172, 0.9585]]}, "structure_after_r2scan": {"lattice_angstrom": [[9.567, 5.524, 0.0], [-9.567, 5.524, 0.0], [0.0, 0.0, 46.366]], "sites_fractional": [["Ga", 0.9983, 0.5004, 0.6084], ["Ga", 0.1641, 0.8319, 0.6059], ["Ga", 0.9978, 0.0006, 0.6052], ["Ga", 0.1637, 0.3327, 0.6019], ["Ga", 0.3286, 0.663, 0.6068], ["Ga", 0.3337, 0.1658, 0.6039], ["Ga", 0.498, 0.4999, 0.6017], ["Ga", 0.6639, 0.8335, 0.6057], ["Ga", 0.4972, 0.9978, 0.6048], ["Ga", 0.6688, 0.3356, 0.6059], ["Ga", 0.834, 0.6682, 0.6062], ["Ga", 0.8288, 0.1633, 0.6059], ["N", 0.1618, 0.6655, 0.5921], ["N", 0.329, 0.9981, 0.5915], ["N", 0.1659, 0.1649, 0.5909], ["N", 0.3306, 0.4999, 0.59], ["N", 0.4966, 0.8304, 0.5915], ["N", 0.5004, 0.3325, 0.5907], ["N", 0.6681, 0.6673, 0.5919], ["N", 0.8316, 0.9991, 0.5914], ["N", 0.6649, 0.1667, 0.5916], ["N", 0.8347, 0.5035, 0.5923], ["N", 0.9984, 0.8332, 0.5919], ["N", 0.9959, 0.3331, 0.592], ["Ga", 0.1656, 0.6661, 0.55], ["Ga", 0.3326, 0.9992, 0.5492], ["Ga", 0.1665, 0.1659, 0.5488], ["Ga", 0.3329, 0.501, 0.5484], ["Ga", 0.4993, 0.8325, 0.5496], ["Ga", 0.5007, 0.3328, 0.5488], ["Ga", 0.6681, 0.6677, 0.5492], ["Ga", 0.833, 0.0001, 0.5494], ["Ga", 0.6666, 0.1667, 0.5496], ["Ga", 0.8342, 0.5008, 0.5499], ["Ga", 1.0, 0.8331, 0.5495], ["Ga", 0.9985, 0.3338, 0.5495], ["N", 0.0, 0.5, 0.5353], ["N", 0.1667, 0.8333, 0.5353], ["N", 0.0, 0.0, 0.5353], ["N", 0.1667, 0.3333, 0.5353], ["N", 0.3333, 0.6667, 0.5353], ["N", 0.3333, 0.1667, 0.5353], ["N", 0.5, 0.5, 0.5353], ["N", 0.6667, 0.8333, 0.5353], ["N", 0.5, 0.0, 0.5353], ["N", 0.6667, 0.3333, 0.5353], ["N", 0.8333, 0.6667, 0.5353], ["N", 0.8333, 0.1667, 0.5353], ["Ga", 0.0, 0.5, 0.4931], ["Ga", 0.1667, 0.8333, 0.4931], ["Ga", 0.0, 0.0, 0.4931], ["Ga", 0.1667, 0.3333, 0.4931], ["Ga", 0.3333, 0.6667, 0.4931], ["Ga", 0.3333, 0.1667, 0.4931], ["Ga", 0.5, 0.5, 0.4931], ["Ga", 0.6667, 0.8333, 0.4931], ["Ga", 0.5, 0.0, 0.4931], ["Ga", 0.6667, 0.3333, 0.4931], ["Ga", 0.8333, 0.6667, 0.4931], ["Ga", 0.8333, 0.1667, 0.4931], ["N", 0.1667, 0.6667, 0.4793], ["N", 0.3333, 1.0, 0.4793], ["N", 0.1667, 0.1667, 0.4793], ["N", 0.3333, 0.5, 0.4793], ["N", 0.5, 0.8333, 0.4793], ["N", 0.5, 0.3333, 0.4793], ["N", 0.6667, 0.6667, 0.4793], ["N", 0.8333, 1.0, 0.4793], ["N", 0.6667, 0.1667, 0.4793], ["N", 0.8333, 0.5, 0.4793], ["N", 0.0, 0.8333, 0.4793], ["N", 1.0, 0.3333, 0.4793], ["Ga", 0.1667, 0.6667, 0.4371], ["Ga", 0.3333, 1.0, 0.4371], ["Ga", 0.1667, 0.1667, 0.4371], ["Ga", 0.3333, 0.5, 0.4371], ["Ga", 0.5, 0.8333, 0.4371], ["Ga", 0.5, 0.3333, 0.4371], ["Ga", 0.6667, 0.6667, 0.4371], ["Ga", 0.8333, 1.0, 0.4371], ["Ga", 0.6667, 0.1667, 0.4371], ["Ga", 0.8333, 0.5, 0.4371], ["Ga", 0.0, 0.8333, 0.4371], ["Ga", 1.0, 0.3333, 0.4371], ["N", 0.0, 0.5, 0.4233], ["N", 0.1667, 0.8333, 0.4233], ["N", 0.0, 0.0, 0.4233], ["N", 0.1667, 0.3333, 0.4233], ["N", 0.3333, 0.6667, 0.4233], ["N", 0.3333, 0.1667, 0.4233], ["N", 0.5, 0.5, 0.4233], ["N", 0.6667, 0.8333, 0.4233], ["N", 0.5, 0.0, 0.4233], ["N", 0.6667, 0.3333, 0.4233], ["N", 0.8333, 0.6667, 0.4233], ["N", 0.8333, 0.1667, 0.4233], ["Ga", 0.0, 0.5, 0.3811], ["Ga", 0.1667, 0.8333, 0.3811], ["Ga", 0.0, 0.0, 0.3811], ["Ga", 0.1667, 0.3333, 0.3811], ["Ga", 0.3333, 0.6667, 0.3811], ["Ga", 0.3333, 0.1667, 0.3811], ["Ga", 0.5, 0.5, 0.3811], ["Ga", 0.6667, 0.8333, 0.3811], ["Ga", 0.5, 0.0, 0.3811], ["Ga", 0.6667, 0.3333, 0.3811], ["Ga", 0.8333, 0.6667, 0.3811], ["Ga", 0.8333, 0.1667, 0.3811], ["N", 0.1667, 0.6667, 0.3673], ["N", 0.3333, 1.0, 0.3673], ["N", 0.1667, 0.1667, 0.3673], ["N", 0.3333, 0.5, 0.3673], ["N", 0.5, 0.8333, 0.3673], ["N", 0.5, 0.3333, 0.3673], ["N", 0.6667, 0.6667, 0.3673], ["N", 0.8333, 1.0, 0.3673], ["N", 0.6667, 0.1667, 0.3673], ["N", 0.8333, 0.5, 0.3673], ["N", 0.0, 0.8333, 0.3673], ["N", 1.0, 0.3333, 0.3673], ["H", 0.3333, 1.0, 0.3453], ["H", 0.1667, 0.1667, 0.3453], ["H", 0.3333, 0.5, 0.3453], ["H", 0.5, 0.8333, 0.3453], ["H", 0.6667, 0.6667, 0.3453], ["H", 0.6667, 0.1667, 0.3453], ["H", 0.8333, 0.5, 0.3453], ["H", 0.0, 0.8333, 0.3453], ["H", 1.0, 0.3333, 0.3453], ["Ga", 0.0028, 0.5031, 0.9996], ["Ga", 0.1673, 0.8319, 0.0013], ["Ga", 0.009, 0.003, 0.0016], ["Ga", 0.1654, 0.3317, 0.9978], ["Ga", 0.3296, 0.6647, 0.9993], ["Ga", 0.3368, 0.1681, 0.9977], ["Ga", 0.4991, 0.502, 0.9977], ["Ga", 0.6734, 0.8373, 0.0018], ["Ga", 0.5009, 0.9991, 0.9966], ["Ga", 0.667, 0.3325, 0.9974], ["Ga", 0.8333, 0.6667, 0.0075], ["Ga", 0.8322, 0.1681, 0.0005], ["N", 0.1672, 0.6659, 0.0144], ["N", 0.3346, 0.0001, 0.0128], ["N", 0.1737, 0.1713, 0.0139], ["N", 0.3323, 0.5002, 0.0126], ["N", 0.4994, 0.8304, 0.013], ["N", 0.503, 0.3362, 0.0124], ["N", 0.6659, 0.6655, 0.0145], ["N", 0.8411, 0.0052, 0.0146], ["N", 0.6638, 0.1664, 0.0132], ["N", 0.8342, 0.499, 0.0134], ["N", 0.0014, 0.8323, 0.0153], ["N", 0.0008, 0.3365, 0.0134], ["Ga", 0.1671, 0.6663, 0.0562], ["Ga", 0.3349, 0.0013, 0.055], ["Ga", 0.169, 0.1687, 0.0555], ["Ga", 0.3328, 0.4998, 0.0549], ["Ga", 0.4989, 0.8332, 0.0552], ["Ga", 0.5002, 0.3335, 0.0547], ["Ga", 0.6642, 0.6659, 0.0567], ["Ga", 0.8348, 0.0015, 0.0562], ["Ga", 0.6654, 0.1661, 0.0552], ["Ga", 0.8331, 0.4973, 0.0563], ["Ga", 0.0017, 0.8348, 0.0573], ["Ga", 0.0007, 0.3335, 0.0554], ["N", 0.0, 0.5, 0.0698], ["N", 0.1667, 0.8333, 0.0698], ["N", 0.0, 0.0, 0.0698], ["N", 0.1667, 0.3333, 0.0698], ["N", 0.3333, 0.6667, 0.0698], ["N", 0.3333, 0.1667, 0.0698], ["N", 0.5, 0.5, 0.0698], ["N", 0.6667, 0.8333, 0.0698], ["N", 0.5, 0.0, 0.0698], ["N", 0.6667, 0.3333, 0.0698], ["N", 0.8333, 0.6667, 0.0698], ["N", 0.8333, 0.1667, 0.0698], ["Ga", 0.0, 0.5, 0.112], ["Ga", 0.1667, 0.8333, 0.112], ["Ga", 0.0, 0.0, 0.112], ["Ga", 0.1667, 0.3333, 0.112], ["Ga", 0.3333, 0.6667, 0.112], ["Ga", 0.3333, 0.1667, 0.112], ["Ga", 0.5, 0.5, 0.112], ["Ga", 0.6667, 0.8333, 0.112], ["Ga", 0.5, 0.0, 0.112], ["Ga", 0.6667, 0.3333, 0.112], ["Ga", 0.8333, 0.6667, 0.112], ["Ga", 0.8333, 0.1667, 0.112], ["N", 0.1667, 0.6667, 0.1258], ["N", 0.3333, 1.0, 0.1258], ["N", 0.1667, 0.1667, 0.1258], ["N", 0.3333, 0.5, 0.1258], ["N", 0.5, 0.8333, 0.1258], ["N", 0.5, 0.3333, 0.1258], ["N", 0.6667, 0.6667, 0.1258], ["N", 0.8333, 1.0, 0.1258], ["N", 0.6667, 0.1667, 0.1258], ["N", 0.8333, 0.5, 0.1258], ["N", 0.0, 0.8333, 0.1258], ["N", 1.0, 0.3333, 0.1258], ["Ga", 0.1667, 0.6667, 0.168], ["Ga", 0.3333, 1.0, 0.168], ["Ga", 0.1667, 0.1667, 0.168], ["Ga", 0.3333, 0.5, 0.168], ["Ga", 0.5, 0.8333, 0.168], ["Ga", 0.5, 0.3333, 0.168], ["Ga", 0.6667, 0.6667, 0.168], ["Ga", 0.8333, 1.0, 0.168], ["Ga", 0.6667, 0.1667, 0.168], ["Ga", 0.8333, 0.5, 0.168], ["Ga", 0.0, 0.8333, 0.168], ["Ga", 1.0, 0.3333, 0.168], ["N", 0.0, 0.5, 0.1818], ["N", 0.1667, 0.8333, 0.1818], ["N", 0.0, 0.0, 0.1818], ["N", 0.1667, 0.3333, 0.1818], ["N", 0.3333, 0.6667, 0.1818], ["N", 0.3333, 0.1667, 0.1818], ["N", 0.5, 0.5, 0.1818], ["N", 0.6667, 0.8333, 0.1818], ["N", 0.5, 0.0, 0.1818], ["N", 0.6667, 0.3333, 0.1818], ["N", 0.8333, 0.6667, 0.1818], ["N", 0.8333, 0.1667, 0.1818], ["Ga", 0.0, 0.5, 0.2241], ["Ga", 0.1667, 0.8333, 0.2241], ["Ga", 0.0, 0.0, 0.2241], ["Ga", 0.1667, 0.3333, 0.2241], ["Ga", 0.3333, 0.6667, 0.2241], ["Ga", 0.3333, 0.1667, 0.2241], ["Ga", 0.5, 0.5, 0.2241], ["Ga", 0.6667, 0.8333, 0.2241], ["Ga", 0.5, 0.0, 0.2241], ["Ga", 0.6667, 0.3333, 0.2241], ["Ga", 0.8333, 0.6667, 0.2241], ["Ga", 0.8333, 0.1667, 0.2241], ["N", 0.1667, 0.6667, 0.2379], ["N", 0.3333, 1.0, 0.2379], ["N", 0.1667, 0.1667, 0.2379], ["N", 0.3333, 0.5, 0.2379], ["N", 0.5, 0.8333, 0.2379], ["N", 0.5, 0.3333, 0.2379], ["N", 0.6667, 0.6667, 0.2379], ["N", 0.8333, 1.0, 0.2379], ["N", 0.6667, 0.1667, 0.2379], ["N", 0.8333, 0.5, 0.2379], ["N", 0.0, 0.8333, 0.2379], ["N", 1.0, 0.3333, 0.2379], ["H", 0.3333, 1.0, 0.2599], ["H", 0.1667, 0.1667, 0.2599], ["H", 0.3333, 0.5, 0.2599], ["H", 0.5, 0.8333, 0.2599], ["H", 0.6667, 0.6667, 0.2599], ["H", 0.6667, 0.1667, 0.2599], ["H", 0.8333, 0.5, 0.2599], ["H", 0.0, 0.8333, 0.2599], ["H", 1.0, 0.3333, 0.2599], ["Y", 0.8302, 0.7435, 0.8953], ["Y", 0.5848, 0.8129, 0.8629], ["O", 0.6765, 0.3501, 0.645], ["O", 0.1508, 0.8355, 0.6474], ["Y", 0.8502, 0.3296, 0.9328], ["O", 0.4747, 0.4916, 0.6418], ["O", 0.9383, 0.3222, 0.7576], ["O", 0.1706, 0.0953, 0.8061], ["Y", 0.1735, 0.3564, 0.9162], ["Y", 0.5331, 0.1795, 0.6722], ["Y", 0.1698, 0.4269, 0.762], ["O", 0.2047, 0.2305, 0.7521], ["Y", 0.7937, 0.807, 0.8074], ["Ge", 0.2581, 0.1314, 0.7723], ["Y", 0.6286, 0.6556, 0.6741], ["O", 0.3778, 0.3546, 0.8223], ["O", 0.7988, 0.2987, 0.698], ["O", 0.6095, 0.8309, 0.8149], ["Y", 0.7059, 0.9866, 0.677], ["O", 0.7556, 0.8994, 0.7651], ["O", 0.2678, 0.803, 0.7177], ["O", 0.6999, 0.8466, 0.9634], ["O", 0.7859, 0.4747, 0.7796], ["O", 0.911, 0.768, 0.7652], ["Ge", 0.8227, 0.2251, 0.7304], ["O", 0.4287, 0.9101, 0.8443], ["O", 0.5486, 0.3028, 0.8551], ["O", 0.7953, 0.4883, 0.8381], ["O", 0.9772, 0.478, 0.6481], ["O", 0.7182, 0.0371, 0.861], ["O", 0.0923, 0.3345, 0.8038], ["O", 0.5327, 0.9933, 0.6965], ["Y", 0.34, 0.7397, 0.81], ["O", 0.8307, 0.1522, 0.6455], ["O", 0.3812, 0.5817, 0.7874], ["O", 0.4483, 0.6866, 0.6932], ["O", 0.4305, 0.1733, 0.7112], ["O", 0.1171, 0.5317, 0.9094], ["O", 0.193, 0.7966, 0.9117], ["Y", 0.5454, 0.7334, 0.7499], ["O", 0.6693, 0.1196, 0.7491], ["Y", 0.1899, 0.9912, 0.9324], ["Ge", 0.3078, 0.524, 0.7015], ["Ge", 0.3141, 0.8574, 0.8786], ["O", 0.889, 0.1267, 0.7104], ["O", 0.3222, 0.288, 0.9041], ["O", 0.3212, 0.3716, 0.6906], ["Y", 0.6893, 0.0309, 0.7927], ["O", 0.3518, 0.1672, 0.958], ["O", 0.0102, 0.4341, 0.8519], ["Y", 0.9105, 0.0531, 0.8718], ["Y", 0.9077, 0.9406, 0.7306], ["O", 0.7124, 0.856, 0.9063], ["O", 0.4648, 0.8688, 0.7716], ["Y", 0.4368, 0.0088, 0.7376], ["O", 0.8961, 0.5857, 0.7247], ["O", 0.1325, 0.4643, 0.7065], ["O", 0.2193, 0.9684, 0.7583], ["O", 0.3498, 0.1941, 0.6453], ["Y", 0.5984, 0.3694, 0.8086], ["Y", 0.5131, 0.3604, 0.934], ["Ge", 0.7944, 0.592, 0.7535], ["Y", 0.9211, 0.4172, 0.8087], ["O", 0.8091, 0.8202, 0.8549], ["O", 0.8288, 0.1679, 0.9613], ["O", 0.3032, 0.6642, 0.9573], ["O", 0.4438, 0.231, 0.772], ["O", 0.0005, 0.991, 0.6451], ["O", 0.2991, 0.6481, 0.6449], ["O", 0.6284, 0.5719, 0.7492], ["Y", 0.3228, 0.2128, 0.8624], ["O", 0.6954, 0.2163, 0.815], ["O", 0.85, 0.69, 0.6494], ["O", 0.3966, 0.6144, 0.845], ["O", 0.1707, 0.3202, 0.6425], ["O", 0.3681, 0.5152, 0.7359], ["O", 0.687, 0.3502, 0.9578], ["Y", 0.5937, 0.1273, 0.8589], ["O", 0.6201, 0.586, 0.812], ["O", 0.1795, 0.7189, 0.857], ["O", 0.1345, 0.6113, 0.7819], ["O", 0.0327, 0.9921, 0.963], ["Ge", 0.1572, 0.6707, 0.9412], ["O", 0.505, 0.5134, 0.9586], ["Y", 0.9971, 0.3181, 0.6704], ["O", 0.1449, 0.8064, 0.962], ["Ge", 0.4429, 0.5334, 0.8183], ["O", 0.7183, 0.8263, 0.7067], ["O", 0.4817, 0.9962, 0.6438], ["O", 0.3386, 0.0305, 0.8822], ["Ge", 0.0101, 0.8546, 0.6614], ["O", 0.9103, 0.58, 0.8899], ["Ge", 0.33, 0.3367, 0.6542], ["Y", 0.5202, 0.8147, 0.9384], ["O", 0.6599, 0.8243, 0.645], ["O", 0.1181, 0.1979, 0.8543], ["Ge", 0.0535, 0.5668, 0.8759], ["O", 0.7192, 0.2966, 0.8933], ["O", 0.4373, 0.8218, 0.8954], ["O", 0.5008, 0.9724, 0.9583], ["O", 0.0063, 0.8636, 0.6984], ["Ge", 0.079, 0.1837, 0.8172], ["Y", 0.3359, 0.8139, 0.6727], ["Y", 0.4588, 0.3632, 0.7293], ["O", 0.0064, 0.5241, 0.9588], ["Ge", 0.7257, 0.4392, 0.8734], ["O", 0.9551, 0.2027, 0.9086], ["Y", 0.8782, 0.0174, 0.9402], ["Y", 0.1029, 0.7391, 0.7472], ["O", 0.6212, 0.4679, 0.6934], ["Y", 0.8242, 0.4975, 0.6788], ["O", 0.0035, 0.9568, 0.905], ["O", 0.9017, 0.0523, 0.8156], ["O", 0.6515, 0.517, 0.8956], ["O", 0.1494, 0.3219, 0.9591]]}, "definitions": "The barrier for holes is the channel's valence edge less the insulator's, and that for electrons is the insulator's conduction edge less the channel's. By our own rule, the glass's valence edge passes over one filled level for every 20 anions, which in oxides usually puts it 0.2 to 0.7 eV under the highest, and with nitrogen can put it further. Its conduction edge passes over up to as many empty levels that are spread over fewer than ten atoms.", "run_times": ["r²SCAN and HSE06 on the channel's crystal (4 atoms): 11 s on 16 vCPUs (Intel Xeon).", "melt, quench and vibrations of the glass with PET-MAD, 6 runs (106 atoms): 1,936 to 2,156 s each on 4 vCPUs (AMD EPYC).", "r²SCAN relaxation of the glass in the DFT code, 6 runs (106 atoms): 194 to 884 s each on 16 vCPUs (Intel Xeon).", "levels of the glass in the DFT code, once with HSE06 and twice with dielectric-dependent PBE0, 6 runs (106 atoms): 244 to 779 s each on 16 vCPUs (AMD EPYC, Intel Xeon).", "melt and quench of the insulator on the channel with PET-MAD, 10 runs (283 atoms): 677 to 1,886 s each on 16 vCPUs (AMD EPYC, Intel Xeon).", "r²SCAN relaxation of the stack in the DFT code, 10 runs (373 atoms): 319 to 857 s each on 16 vCPUs (AMD EPYC, Intel Xeon)."]}